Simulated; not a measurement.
{"formula": "KGeVSe3", "space_group": "P2_1/m", "property": "magnetocrystalline anisotropy and orbital moments", "method": {"name": "r²SCAN with spin–orbit coupling, in the projected form, by second variation", "program": "dft", "known_error": "Our tests hardly cover such a crystal, and so don't give its error. r²SCAN has no unique form for spins that can tilt. On 60 random magnets with small cells, in the DFT code but with older PAW data and coarser k-meshes, the spin–orbit part in its multicollinear form, which we trust less, differed from the projected form's by a median of 21%, and had the other sign for 6. In the projected form, second variation came within 10% of self-consistent runs for 56 of the 58 of those that had both."}, "notes": ["These values belong to the calculated collinear order, which may well not be the real one, and another order would have others.", "The anisotropy is for 0 K, and includes the dipolar energy. We haven't tested the orbital moments against measurements.", "An element's sites are numbered as they come in the structure.", "The remaining notes are on the crystal's structure and ground state.", "r²SCAN+rVV10 can choose the wrong magnetic order, or give one to a crystal that really has none."], "caution": "Some of these results are doubtful; see the notes after them.", "values": {"anisotropy_constant_MJ_per_m3": 0.036, "anisotropy_energy_meV_per_magnetic_atom": 0.034, "easy_axis": "[0.95 0 1]", "hard_axis": "[1 0 −0.40]", "direction_is_clear_of_the_known_error": false, "spin_magnetisation_T": 0.16, "orbital_moments_μB": {"spins along [0.95 0 1]": {"V": -0.016, "Se1": 0.003, "Se2": 0.005, "Se3": 0.001}, "spins along b": {"V": -0.017, "Se1": 0.001, "Se2": 0.01, "Se3": 0.002}}}, "structure": {"cell": {"a": 8.244, "b": 3.79, "c": 10.41, "beta": 112.98}, "sites": [["K", "2e", 0.2089, 0.25, 0.2675], ["Ge", "2e", 0.1323, 0.25, 0.557], ["V", "2e", 0.6081, 0.25, 0.1331], ["Se", "2e", 0.1493, 0.25, 0.7939], ["Se", "2e", 0.6144, 0.25, 0.9008], ["Se", "2e", 0.6451, 0.25, 0.4042]], "relaxed_in": "r²SCAN+rVV10", "starting_structure": "a calculated one from the Open Quantum Materials Database"}, "ground_state": {"method": "r²SCAN+rVV10", "program": "dft", "energy_above_hull_meV_per_atom": 31, "magnetic_order": "ferromagnetic", "kind_of_order_is_decided_in_this_method": false}, "notes_on_the_results": {"notes": ["These values may be far off, even in sign, since it is an insulator whose V has 1 of one spin's d orbitals, and none of the other's, over 80% full.", "Spin–orbit coupling is added to the collinear state by second variation. In r²SCAN the spin moments within atomic spheres are V 1.86, Se1 −0.04, Se2 −0.12, Se3 −0.03 μB. Without spin–orbit coupling, and on a rough k-mesh, the gap is about 0.3 eV.", "The easiest direction comes out as [0.95 0 1]. Spins along b cost 0.0341 meV per magnetic atom more, and along [1 0 −0.40], the hardest, 0.2616. The barrier between the first two is K = 0.0365 MJ/m³, to within about 0.0011 from the k-points and their smearing. K is less than semilocal functionals usually miss by in an insulator, so which direction is easier isn't settled.", "In meV per magnetic atom, the energy along b less that along [0.95 0 1] is made of +0.041 from spin–orbit coupling in second variation and −0.007 from the dipolar fields between the atoms (without a sample's shape). Half the change in each element's spin–orbit energy is K +0.000, Ge +0.003, V +0.033, Se +0.004. That splits what two elements cause together equally between them, and would add up to the first part if second order were exact.", "Orbital moments are means over a site's atoms, projected on orthogonalised (Löwdin) atomic orbitals, in second variation, and positive where parallel to the atom's spin.", "The anisotropy field 2|K|/M would be 0.59 T and the hardness 1.38, but no field, magnetic hardness or energy product is given as a value, since K's sign isn't settled.", "The dipolar part is summed over the spin density of the run without spin–orbit coupling. It leaves out each atom's field on itself, taking an atom to be all the points that lie nearest to it.", "In its projected form, r²SCAN sees the spin density only along the direction that is being tested, so a tilt of the spins away from that direction has no exchange field.", "The finest k-mesh has 560 points, with a smearing of 0.05 eV. The directions are compared by their free energies at that smearing. The PAW data and the cutoff, of 495 eV, are the defaults of the DFT code.", "The remaining notes are on the crystal's structure and ground state.", "The magnetic order is undecided, since the lowest states are too close to rank with confidence.", "Calculated moments can open a gap as narrow as this crystal's in one that is really a metal, as r²SCAN's do in TaSe₂, though a real gap may also be wider."]}, "run_times": {"this_property": ["r²SCAN single point (12 atoms, 70 k-points, spin-polarised): 36 s on 4 vCPUs (Intel Xeon).", "NumPy and SciPy, dipolar sum over the spin density: 13 s on 4 vCPUs (Intel Xeon).", "r²SCAN single point with force-theorem magnetic anisotropy, continued from the converged state, 2 runs (12 atoms, 70 k-points, spin-polarised): 1.7 min and 6.0 min (560-point k-mesh for the non-self-consistent bands) on 4 vCPUs (Intel Xeon).", "Together these used 34 vCPU-minutes."]}}